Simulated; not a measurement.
{"formula": "Ag6Mo10O33", "space_group": "P-1", "property": "relaxed structure and ground state", "method": {"name": "PBE+U (U = 4.38 eV on Mo)", "program": "dft", "in_general": "The crystal is relaxed with density functional theory in a plane-wave PAW code, using PBE+U, with spin. That is PBE, a GGA functional, with Dudarev's U of 2.4 eV on V, 2.8 eV on Cr, 3.9 eV on Mn, 3.5 eV on Fe, 3.32 eV on Co, 6.2 eV on Ni, 4.38 eV on Mo and 6.2 eV on W. DFT starts from a learned potential's guess (PET-MAD or PET-OMat) where that lies near the starting structure, and from the starting structure too where the guess goes far. A few collinear magnetic orders are tried wherever a moment survives, and the relaxation keeps the starting symmetry unless such an order, or an order of the orbitals, lowers it. All this is at 0 K, for perfectly ordered crystals, without zero-point energy, spin–orbit coupling or long-range dispersion forces. Each U acts on the metal's d orbitals, made orthogonal to its neighbours' orbitals. The values are those that Wang et al. use (2021, Sci. Rep. 11, 15496), but we refitted V's, Cr's and Fe's to measured enthalpies, since theirs act on other orbitals and are too strong on these. With a U the d electrons can settle in several states, so the DFT code searches for the lowest within the cell. Where its orbitals have less symmetry than the crystal, the atoms are free to follow.", "caveats": ["The reference energies of O₂, F₂, Cl₂ and each metal with a U, and most values of U, were fitted to measured formation enthalpies, which may have included this crystal's."]}, "structure": {"cell": {"a": 7.578, "b": 9.037, "c": 11.741, "alpha": 73.76, "beta": 75.71, "gamma": 72.41}, "sites": [["Ag", "2i", 0.2299, 0.3944, 0.1692], ["Ag", "2i", 0.3497, 0.0052, 0.2455], ["Ag", "2i", 0.5376, 0.376, 0.7042], ["Mo", "2i", 0.0644, 0.7801, 0.5377], ["Mo", "2i", 0.1592, 0.1973, 0.9386], ["Mo", "2i", 0.1803, -0.0017, 0.6832], ["Mo", "2i", 0.2784, 0.8137, 1.0015], ["Mo", "2i", 0.4352, 0.2188, 0.4603], ["O", "1a", 0, 0, 0], ["O", "2i", 0.0361, -0.0019, 0.3787], ["O", "2i", 0.0124, 0.6547, 0.6754], ["O", "2i", 0.11, 0.1619, 0.7477], ["O", "2i", 0.0995, 0.6848, 0.0567], ["O", "2i", 0.1921, 0.1916, 0.0816], ["O", "2i", 0.1797, 0.6582, 0.4389], ["O", "2i", 0.1959, 0.1661, 0.4941], ["O", "2i", 0.1972, 0.8408, 0.8076], ["O", "2i", 0.2693, 0.3394, 0.8444], ["O", "2i", 0.2866, 0.8299, 0.5565], ["O", "2i", 0.3145, 0.8187, 0.1413], ["O", "2i", 0.3478, 0.0073, 0.9089], ["O", "2i", 0.4002, 0.3263, 0.5676], ["O", "2i", 0.4076, 0.3625, 0.3273], ["O", "2i", 0.4498, -0.0104, 0.6217], ["O", "2i", 0.4762, 0.6788, 0.9482]], "relaxed_in": "PBE+U (U = 4.38 eV on Mo)", "starting_structure": "a calculated one from the Materials Project", "before_relaxation": {"space_group": "P-1", "cell": {"a": 7.667, "b": 8.442, "c": 11.47, "alpha": 82.43, "beta": 77.37, "gamma": 73.87}, "sites": [["Ag", "2i", 0.1618, 0.478, 0.2111], ["Ag", "2i", 0.3465, 0.0054, 0.2482], ["Ag", "2i", 0.4448, 0.4763, 0.7622], ["Mo", "2i", 0.0717, 0.7691, 0.51], ["Mo", "2i", 0.144, 0.1979, 0.9696], ["Mo", "2i", 0.1835, 0.0003, 0.6818], ["Mo", "2i", 0.2967, 0.7968, 0.9849], ["Mo", "2i", 0.4312, 0.2256, 0.4888], ["O", "1a", 0, 0, 0], ["O", "2i", 0.0312, 0.0079, 0.3786], ["O", "2i", 0.0375, 0.6272, 0.6323], ["O", "2i", 0.0976, 0.1676, 0.7729], ["O", "2i", 0.1128, 0.6703, 0.0242], ["O", "2i", 0.1725, 0.203, 0.1175], ["O", "2i", 0.1845, 0.6534, 0.3881], ["O", "2i", 0.1849, 0.1757, 0.5182], ["O", "2i", 0.2192, 0.8287, 0.7875], ["O", "2i", 0.2456, 0.3508, 0.8883], ["O", "2i", 0.2958, 0.826, 0.5342], ["O", "2i", 0.337, 0.7961, 0.1305], ["O", "2i", 0.3489, 0.0055, 0.9206], ["O", "2i", 0.39, 0.3751, 0.5887], ["O", "2i", 0.4022, 0.3348, 0.3491], ["O", "2i", 0.4461, 0.0126, 0.6207], ["O", "2i", 0.4904, 0.6521, 0.9153]]}}, "values": {"volume_Å3_per_atom": 14.78, "density_g_per_cm3": 4.89, "formation_energy_eV_per_atom": -1.619, "band_gap_eV": 1.99, "least_direct_gap_eV": 2.07, "magnetic_order": "none"}, "notes_on_the_results": {"notes": ["Relaxed Ag₆Mo₁₀O₃₃: space group P-1, 49 atoms in the primitive cell, 14.78 Å³ per atom, 4.89 g/cm³", "Neighbours: Ag1 has 5 O at 2.30 to 2.60 Å. Ag2 has 5 O at 2.45 to 2.54 Å. Ag3 has 5 O at 2.32 to 2.43 Å. Mo1 and Mo3 have 6 O (2 at 1.72 to 1.73, 2 at 1.94 to 1.99 and 2 at 2.26 to 2.32 Å, the nearest two 102 to 106° apart) [MoO₆ octahedron, uneven bonds, angles 72 to 106°]. Mo2 and Mo4 have 6 O (4 at 1.72 to 1.93 and 2 at 2.27 to 2.48 Å) [MoO₆ octahedron, uneven bonds, angles 75 to 105°]. Mo5 has 6 O at 1.72 to 2.38 Å [MoO₆ octahedron, uneven bonds, angles 73 to 104°]. O1 has 4 Mo (2 at 2.27 and 2 at 2.30 Å). O2 has 3 Mo (1 at 1.94, 1 at 2.30 and 1 at 2.32 Å) and 1 Ag at 2.51 Å. O3, O7, O10, O14 and O17 have 1 Mo at 1.72 to 1.73 Å and 1 Ag at 2.30 to 2.37 Å (Mo–O–Ag 138 to 154°). O4 and O9 have 2 Mo (1 at 1.73 and 1 at 2.43 to 2.48 Å) (131 to 132° apart). O5 and O13 have 2 Mo at 1.92 to 1.93 Å (113 to 115° apart) and 1 Ag at 2.54 to 2.60 Å. O6, O12 and O15 have 1 Mo at 1.74 Å and 2 Ag at 2.38 to 2.46 Å. O8 and O11 have 3 Mo (2 at 1.93 to 1.99 and 1 at 2.26 to 2.31 Å, the nearest two 149 to 150° apart). O16 has 3 Mo (1 at 1.98, 1 at 2.20 and 1 at 2.38 Å) and 1 Ag at 2.45 Å. The shortest Ag–Ag distance is 3.21 Å, Mo–Mo 3.22 Å and Ag–Mo 3.67 Å.", "DFT ends in this structure both from the starting structure and from a learned potential's guess.", "Formation energy: −1.619 eV per atom, from fcc Ag (space group Fm-3m), Mo's fitted energy and O₂'s fitted energy.", "Magnetism: no moments survive from a start with parallel spins.", "Occupations of the d shells' natural orbitals, out of 1 for each spin, with U = 4.38 eV on Mo: Mo1, 0.42 × 2, 0.40, 0.39, 0.35 in both spins; Mo2, 0.42, 0.41, 0.39, 0.38, 0.37 in both spins; Mo3, 0.42, 0.40, 0.39 × 2, 0.38 in both spins; Mo4, 0.42, 0.41, 0.39, 0.38, 0.37 in both spins. Other sites are left out.", "Band gap (PBE+U): 1.99 eV, indirect, from Γ to a point near k = (0.46, 0.06, 0.11). The least direct gap is 2.07 eV, at a point near k = (0.43, 0.34, −0.14). Here k is in the reciprocal axes of the conventional cell."]}, "run_times": {"this_calculation": ["The learned potential PET-MAD, first guess at the structure, which DFT may not use (49 atoms): 22 s on 4 vCPUs (AMD EPYC).", "PBE+U single point, 3 runs (49 atoms): from 19 s to 41 s (both of those: 18 k-points, spin-polarised) on 16 vCPUs, summing to 93 s.", "PBE+U relaxation, 4 runs (49 atoms): from 12 s (18 k-points, 2 steps) to 2.2 min (18 k-points, 13 steps) on 16 vCPUs, summing to 3.2 min.", "PBE+U single point with band energies, 4 runs (49 atoms, 60 k-points): from 35 s (bands at 45 k-points) to 48 s (bands at 95 k-points) on 16 vCPUs (AMD EPYC), summing to 2.7 min.", "Together these used 2.0 vCPU-hours."]}}